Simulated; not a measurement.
{"formula": "CrO(PO4)", "space_group": "P4/n", "property": "relaxed structure and formation energy", "method": {"name": "r²SCAN+U+rVV10 (U = 1 eV on Cr)", "program": "dft", "known_error": "On oxides and halides with a U in our tests, it missed measured formation enthalpies by 0.03 eV per atom and volumes by 2% on average. Its competing phases and elements may have used any of our builds. Put on one zero, their energies agreed within 0.13 meV per atom in nine of ten, but about one magnetic run in fifty ended in another state."}, "notes": ["The hull is built from a list of measured and predicted phases of these elements, in the same method. Most of those were relaxed by a learned potential and then loosely by DFT, which in a few left the potential's cell as it was.", "The energies of the metals with a U, and of O₂, F₂ and Cl₂, each have a shift that is fitted to measured formation enthalpies.", "A label such as O1 counts that element's sites, in the structure's order.", "The formation energy is relative to Cr's fitted energy, black P (measured enthalpies usually start from red P or else from white P, which lies higher) and O₂'s fitted energy.", "In our tests on oxides, the gap in r²SCAN with a U missed measured ones by 0.5 eV on average, and was about as often too wide as too narrow.", "r²SCAN+U+rVV10 can choose the wrong magnetic order, or give one to a crystal that really has none."], "caution": "Some of these results are doubtful; see the notes after them.", "values": {"formation_energy_eV_per_atom": -2.071, "energy_above_hull_meV_per_atom": 37, "band_gap_eV": 1.81, "gap_is_direct": false, "least_direct_gap_eV": 1.85, "density_g_per_cm3": 3.55, "volume_Å3_per_atom": 10.89, "magnetic_order": "ferromagnetic", "kind_of_order_is_decided_in_this_method": true, "net_moment_μB_per_formula_unit": 1.0, "dimensions_of_bonding": 2, "is_polar": false, "nearest_neighbours_Å": {"P–O": 1.53, "Cr–O": 1.54}, "neighbours": {"Cr": "5 O (1 at 1.54 and 4 at 1.86 Å) [CrO₅ square pyramid]", "P": "4 O at 1.53 Å", "O1": "1 Cr at 1.54 Å", "O2": "1 P at 1.53 Å and 1 Cr at 1.86 Å (P–O–Cr 143°)"}, "lowest_mixture_of_other_formulas": [{"formula": "CrPO4", "space_group": "Cmcm", "share_of_atoms": 0.857, "formation_energy_eV_per_atom": -2.46, "structure_is_from": "the Materials Project"}, {"formula": "O2", "share_of_atoms": 0.143}], "energy_above_that_mixture_meV_per_atom": 37}, "structure": {"origin_choice": 2, "cell": {"a": 5.863, "c": 4.436}, "sites": [["Cr", "2c", 0.25, 0.25, 0.3004], ["P", "2a", 0.25, 0.75, 0], ["O", "2c", 0.25, 0.25, 0.6479], ["O", "8g", 0.0499, 0.6801, 0.798]], "relaxed_in": "r²SCAN+U+rVV10 (U = 1 eV on Cr)", "before_relaxation": {"source": "a calculated one from the Materials Project", "space_group": "P4/n", "origin_choice": 2, "cell": {"a": 5.921, "c": 5.143}, "sites": [["Cr", "2c", 0.25, 0.25, 0.2667], ["P", "2a", 0.25, 0.75, 0], ["O", "2c", 0.25, 0.25, 0.5732], ["O", "8g", 0.0509, 0.6793, 0.8237]]}}, "notes_on_the_results": {"notes": ["DFT reaches this structure both by itself and after a learned potential has taken the relaxation's first steps. No distortion of lower symmetry was looked for, except any that an order of spins or orbitals brings, so the crystal may be unstable against one.", "Through its 5 O, Cr shares corners with 4 P. Through its 4 O, P shares corners with 4 Cr.", "The strongest bonds, judged by their lengths, form layers, and the shortest contact between those is O–O at 2.86 Å.", "Only estimates put some other structures of this formula higher, so one may still be lower. They rest partly on a stored DFT result in the DFT code's r²SCAN+U, shifted by a fit to the scale of the DFT code's r²SCAN+U+rVV10, and partly on a structure that a learned potential relaxed, and DFT didn't.", "Occupations of the d shells' natural orbitals, out of 1 for each spin, with U = 1 eV on Cr: Cr, majority 0.97, 0.46 × 2, 0.45, 0.34 and minority 0.38, 0.34 × 2, 0.32, 0.16.", "The electrons with a U may settle in several states, and this is the lowest that a search found in this cell.", "The band gap is indirect, from a point near k = (0.4, 0.28, 0.48) to a point near k = (0.5, 0.5, 0.31). Both edges of the gap belong to the majority spin. The least direct gap within one spin lies at a point near k = (0.5, 0.5, 0.45). Here k is in the reciprocal axes of the conventional cell."]}, "run_times": {"relaxation_and_ground_state": ["The learned potential PET-OMat, first guess at the structure, which DFT may not use (14 atoms): 10 s on 4 vCPUs (Intel Xeon).", "r²SCAN+U+rVV10 single point, 26 runs: from 4 s (14 atoms, 48 k-points, light settings) to 65 s (56 atoms, 24 k-points, spin-polarised, light settings) on 4 vCPUs, summing to 6.0 min.", "r²SCAN+U+rVV10 search for the lowest filling of the orbitals, 3 runs (14 atoms, spin-polarised, light settings): from 10 s to 51 s (both of those: 3×3×3 k-mesh) on 4 vCPUs (Intel Xeon), summing to 71 s.", "r²SCAN+U+rVV10 relaxation, 5 runs (spin-polarised): from 9 s (14 atoms, 54 k-points, 2 steps) to 50 s (28 atoms, 24 k-points, 11 steps) on 4 vCPUs, summing to 1.9 min.", "r²SCAN+U+rVV10 relaxation, 2 runs (spin-polarised): 3 s (14 atoms, 250 k-points, 2 steps) and 5 s (28 atoms, 256 k-points, 3 steps) on one H100 GPU.", "r²SCAN+U+rVV10 relaxation, 3 runs (spin-polarised): from 8 s (28 atoms, 36 k-points, 3 steps) to 2.2 min (56 atoms, 128 k-points, 3 steps) on 16 vCPUs (AMD EPYC), summing to 2.5 min.", "r²SCAN+U+rVV10 single point with band energies, 2 runs (14 atoms, 512 k-points, spin-polarised): 34 s (bands at 78 k-points) and 81 s (bands at 21 k-points) on 4 vCPUs.", "r²SCAN+U+rVV10 single point with band energies (14 atoms, 512 k-points, bands at 34 k-points, spin-polarised): 9 s on 16 vCPUs (AMD EPYC).", "Together these used 88 vCPU-minutes and 9 s of an H100."]}}